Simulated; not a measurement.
{"formula": "Mo3PtB3", "space_group": "Cmcm", "property": "Bader charges", "method": {"name": "r²SCAN, with Bader's analysis of the density", "program": "our DFT code", "known_error": "In our tests on over 100 crystals, our DFT code's and VASP's mean charges of an element differed by 0.01 e in the median, and by about 0.3 e at most, in perchlorates, where our DFT code's match a calculation with all the electrons."}, "notes": ["Sites are numbered by element in the order of the structure's list, and are given only where an element's atoms differ by 0.05 e or more.", "A Bader charge is not an oxidation state: in a salt it's usually smaller, and in an alloy it also counts how the atoms share the space.", "Our own script averages the atoms' charges, and gives any maximum of the density on a bond between two like atoms of a non-metal or metalloid to those atoms.", "Electrons between the atoms, as in an electride, count as an atom's unless the density has a maximum there.", "The values leave out spin–orbit coupling."], "structure": {"cell": {"a": 3.209, "b": 8.684, "c": 11.197}, "sites": [["Mo", "4c", 0, 0.0024, 0.25], ["Mo", "8f", 0, 0.2824, 0.6178], ["Pt", "4a", 0, 0, 0], ["B", "4c", 0, 0.2961, 0.25], ["B", "8f", 0, 0.4061, 0.1135]], "relaxed_in": "r²SCAN", "starting_structure": "a calculated one from the Open Quantum Materials Database"}, "values": {"mean_charges_e": {"Mo": 0.85, "Pt": -0.99, "B": -0.52}, "charges_of_unlike_sites_e": {"B1": -0.69, "B2": -0.43}, "mean_basin_volumes_Å3": {"Mo": 12.8, "Pt": 16.5, "B": 7.7}}, "ground_state": {"method": "r²SCAN", "program": "our DFT code", "energy_above_hull_meV_per_atom": 66, "magnetic_order": "none"}, "run_times": {"this_property": ["Our DFT code, r²SCAN single point with Bader charges (14 atoms, 576 k-points): 15 s on 16 vCPUs (AMD EPYC)."]}}